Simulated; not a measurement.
{"formula": "Cu6Zn3Al", "space_group": "P2_1/m", "property": "plasma frequency and Fermi velocity", "method": {"name": "r²SCAN", "program": "The DFT code and BoltzTraP2 26.3.1", "known_error": "In our tests on 28 metals, its plasma frequencies missed the measured ones by 13% in the median and were mostly too high, most of all in the magnets Fe and FeSn, at 1.7 and 2.6 times the measured."}, "notes": ["The sums over the Fermi surface are at 300 K, without spin–orbit coupling. The plasma frequency is Drude's, unscreened. All electrons are taken to have one mean free path λ, which isn't calculated. Correlations that make electrons heavier are left out."], "caution": "Some of these results are doubtful; see the notes after them.", "structure": {"cell": {"a": 7.889, "b": 3.776, "c": 8.292, "beta": 94.13}, "sites": [["Cu", "2e", 0.0502, 0.25, 0.4028], ["Cu", "2e", 0.1511, 0.25, 0.701], ["Cu", "2e", 0.2472, 0.25, 1.0005], ["Cu", "2e", 0.4495, 0.25, 0.5995], ["Cu", "2e", 0.6481, 0.25, 0.2004], ["Cu", "2e", 0.8525, 0.25, 0.8015], ["Zn", "2e", 0.3487, 0.25, 0.3013], ["Zn", "2e", 0.5487, 0.25, 0.8988], ["Zn", "2e", 0.7529, 0.25, 0.4956], ["Al", "2e", 0.9455, 0.25, 0.1096]], "relaxed_in": "r²SCAN", "starting_structure": "a calculated one from the Alexandria database"}, "values": {"plasma_frequency_eV": 8.08, "rms_fermi_velocity_1e5_m_per_s": 11.0, "resistivity_times_mean_free_path_1e-16_ohm_m2": 8.54, "lowest_plasma_frequency_eV": 7.68, "highest_plasma_frequency_eV": 8.28, "resistivity_times_mean_free_path_along_best_axis_1e-16_ohm_m2": 8.12, "resistivity_times_mean_free_path_along_worst_axis_1e-16_ohm_m2": 9.24}, "ground_state": {"method": "r²SCAN", "program": "dft", "energy_above_hull_meV_per_atom": 18, "magnetic_order": "none"}, "notes_on_the_results": {"notes": ["The plasma frequency is 7.68 eV at 3° from c and 8.28 across that direction, with a root mean square of 8.08. On their own k-mesh, these sums have 0.26 states per eV and atom at the Fermi level.", "The resistivity times λ is 8.12 × 10⁻¹⁶ Ω m² along b, 8.35 normal to the bc plane and 9.24 along c, with a harmonic mean of 8.54.", "A check of the slopes at some points suggests that the interpolation makes the plasma frequency about 4% too low.", "The remaining notes are on the crystal's structure and ground state.", "Started from a learned potential's guess instead, DFT relaxes the crystal into another form, with space group P2_1/m and 12.30 Å³ per atom, which is 6 meV per atom lower, and which the energy above the hull doesn't count."]}, "run_times": {"this_property": ["r²SCAN single point with band energies, 44 runs (20 atoms, 192 k-points): from 27 s (bands at 302 k-points) to 2.2 min (bands at 320 k-points) on 16 vCPUs, summing to 49 min.", "BoltzTraP2, band interpolation and Boltzmann transport, 4 runs (20 atoms): from 19 s (8 bands, 88 irreducible k-points) to 35 s (10 bands, 1,663 irreducible k-points) on 4 vCPUs (AMD EPYC), summing to 1.8 min.", "BoltzTraP2, band interpolation and Boltzmann transport, 2 runs (20 atoms, 10 bands): 63 s (4,641 irreducible k-points) and 12 min (12,936 irreducible k-points) on 32 vCPUs (Intel Xeon).", "Together these used 20 vCPU-hours."]}}